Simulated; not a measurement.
{"formula": "Na6(PO4)2·H2O", "space_group": "C2/c", "property": "elastic stiffness", "method": {"name": "r²SCAN, from the stresses under strains of about 1% with the atoms relaxed, at 0 K", "program": "dft", "known_error": "In our tests of r²SCAN on semiconductors and insulators without moments, the bulk modulus was typically 6% from the measured one (167 crystals), and the shear modulus 4%, mostly too high (57)."}, "notes": ["The constants are the independent ones, in Voigt's notation, with x along a and y in the plane of a and b.", "The first three moduli are a polycrystal's, as Hill's means of Reuss's and Voigt's bounds, and they give the sound speeds and the Debye temperature. The hydrostatic bulk modulus is a single crystal's, in the limit of zero pressure. The minimum conductivity is Cahill's estimate of what vibrations alone would carry in the same solid fully disordered, at high temperature, and isn't the crystal's.", "An elastically stable crystal can still have unstable vibrations.", "The remaining notes are on the crystal's structure and ground state.", "The gap in r²SCAN is typically 20 to 30% too narrow, by our tests."], "values": {"bulk_modulus_GPa": 53.0, "shear_modulus_GPa": 29.1, "young_modulus_GPa": 73.8, "poisson_ratio": 0.27, "elastically_stable": true, "elastic_constants_GPa": {"C11": 69.2, "C12": 36.1, "C13": 37.4, "C22": 114, "C23": 26.0, "C33": 101, "C44": 25.3, "C55": 31.5, "C66": 32.1, "C15": 3.0, "C25": -1.8, "C35": -4.5, "C46": 0.3}, "density_g_per_cm3": 2.72, "hydrostatic_bulk_modulus_GPa": 52.3, "bulk_modulus_bounds_GPa": [52.3, 53.7], "shear_modulus_bounds_GPa": [28.1, 30.1], "universal_anisotropy_index": 0.39, "bulk_over_shear_modulus": 1.82, "young_moduli_along_x_y_z_GPa": [48.1, 94.7, 79.3], "linear_compressibilities_along_x_y_z_per_TPa": [9.14, 4.65, 5.32], "longitudinal_sound_speed_km_per_s": 5.81, "transverse_sound_speed_km_per_s": 3.27, "mean_sound_speed_km_per_s": 3.64, "debye_temperature_K": 485, "minimum_lattice_thermal_conductivity_W_per_m_K": 1.4}, "structure": {"cell": {"a": 9.546, "b": 5.397, "c": 16.839, "beta": 102.96}, "sites": [["Na", "8f", -0.0008, 0.0951, 0.0984], ["Na", "8f", 0.1485, 0.3311, 0.7845], ["Na", "8f", 0.1839, 0.4731, 0.9519], ["H", "8f", 0.0834, 0.1522, 0.2718], ["P", "8f", 0.1576, 0.3868, 0.6131], ["O", "4e", 0, 0.0434, 0.25], ["O", "8f", 0.0314, 0.4774, 0.6488], ["O", "8f", 0.1014, 0.2332, 0.5349], ["O", "8f", 0.245, 0.3883, 0.0936], ["O", "8f", 0.2427, 0.2825, 0.3241]], "relaxed_in": "r²SCAN", "starting_structure": "a measured one from the Crystallography Open Database"}, "ground_state": {"method": "r²SCAN", "program": "dft", "energy_above_hull_meV_per_atom": 0, "magnetic_order": "none"}, "run_times": {"this_property": ["r²SCAN relaxation in a fixed cell for the elastic constants, 9 runs (38 atoms, 54 k-points): from 16 s (4 steps) to 38 s (6 steps) on 16 vCPUs (AMD EPYC), summing to 4.1 min."]}}